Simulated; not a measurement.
{"formula": "UFeAl", "space_group": "Amm2", "property": "relaxed structure and formation energy", "method": {"name": "r²SCAN", "program": "dft", "known_error": "On compounds of Pa to Cm in our tests, with or without rVV10, it missed over 50 measured formation enthalpies by 0.07 to 0.08 eV per atom and 147 volumes by 2.2% on average."}, "notes": ["A learned potential took the relaxation's first steps, and DFT finished it. No distortion of lower symmetry was looked for, except any that an order of spins or orbitals brings, so the crystal may be unstable against one.", "The values with spin–orbit coupling rest on a further run, with no atom moved and the spins started along c. All the others leave it out. With Pa to Cm we haven't tested the coupling's effect on the formation energy, which can differ much between functionals.", "The hull is built from a list of measured and predicted phases of these elements, in the same method. Most of those were relaxed by a learned potential and then loosely by DFT, which in a few left the potential's cell as it was.", "In our tests the cohesive energies of 22 transition metals missed by 0.4 eV per atom on average, and a compound carries its elements' errors in proportion.", "In our tests the cohesive energies of Th to Cm missed by up to 1 eV per atom.", "The states at the Fermi level are averaged over about 0.1 eV.", "A label such as U1 counts that element's sites, in the structure's order.", "r²SCAN puts the magnetic metals Cr, Fe and Co too low in energy beside many of their compounds, so one that has been made can seem unstable, most of all where that element is among its competing phases. In our tests, the formation energies of CoSb, Co₂P, Zr₂Co, HfCo₂, FeGe, FeSi and Cr₃Si lay about 0.1 to 0.2 eV per atom above measured ones, but those of Pt's alloys with Cr or Fe (CrPt₃, FePt, FePt₃ and Fe₃Pt) lay about as far below.", "A partly filled 5f shell has several states in r²SCAN, and a calculation can end in one that is up to 0.1 eV per atom above the lowest, with another gap and another ranking of the magnetic orders. In our tests, r²SCAN's volumes for metals with moments on uranium ran from 4% too small to 7% too large. An order of the 5f electrons can distort a crystal far more here than it really does: in our tests it strained a cubic one by 3.5%.", "The moments on uranium are the spins alone, without the orbital moment, which opposes the spin and is usually as large or larger. The real moments on uranium, and their order, may be quite different, and in many such metals they vanish.", "Uranium has no stable isotope, so this crystal is radioactive.", "DFT can miss strong correlation in the 5f bands of uranium, so the real states at the Fermi level may be quite different.", "r²SCAN can give a metal moments that are too large, or that the real one lacks, and can choose the wrong order."], "caution": "Some of these results are doubtful; see the notes after them.", "values": {"formation_energy_eV_per_atom": -0.107, "energy_above_hull_meV_per_atom": 117, "cohesive_energy_eV_per_atom": 4.68, "band_gap_eV": 0.0, "states_at_fermi_level_per_eV_per_atom": 1.12, "unenhanced_sommerfeld_coefficient_mJ_per_K2_per_mol_of_atoms": 2.64, "density_g_per_cm3": 10.24, "volume_Å3_per_atom": 17.35, "magnetic_order": "ferrimagnetic", "kind_of_order_is_decided_in_this_method": false, "net_moment_μB_per_formula_unit": 0.99, "formation_energy_with_spin_orbit_eV_per_atom": -0.135, "band_gap_with_spin_orbit_eV": 0.0, "states_at_fermi_level_with_spin_orbit_per_eV_per_atom": 1.19, "dimensions_of_bonding": 3, "is_polar": true, "nearest_neighbours_Å": {"U–Fe": 2.12, "Fe–Al": 2.53}, "neighbours": {"U1": "5 Fe (1 at 2.12 and 4 at 2.96 Å), 6 Al (4 at 3.11 and 2 at 3.15 Å) and 4 U (2 at 3.44 and 2 at 3.50 Å)", "U2": "5 Fe (2 at 2.77, 2 at 2.89 and 1 at 3.11 Å), 6 Al (2 at 3.05, 2 at 3.18 and 2 at 3.27 Å) and 4 U (2 at 3.30, 1 at 3.44 and 1 at 3.50 Å)", "Fe1": "3 U (1 at 2.12 and 2 at 3.11 Å) and 6 Al (4 at 2.53 and 2 at 2.83 Å)", "Fe2": "3 Al (1 at 2.57 and 2 at 2.58 Å) and 6 U (2 at 2.77, 2 at 2.89 and 2 at 2.96 Å)", "Al1": "4 Fe (2 at 2.58 and 2 at 2.83 Å), 2 Al at 2.61 Å and 6 U (2 at 3.15 and 4 at 3.27 Å) [distorted cuboctahedron]", "Al2": "4 Fe (2 at 2.53, 1 at 2.57 and 1 at 2.58 Å), 2 Al at 2.61 and 2.81 Å and 6 U (2 at 3.05, 2 at 3.11 and 2 at 3.18 Å)"}, "shortest_distances_of_other_pairs_Å": {"Fe–Fe": 3.71}, "lowest_mixture_of_other_formulas": [{"formula": "U2Fe3Al2", "space_group": "C2/m", "share_of_atoms": 0.583, "formation_energy_eV_per_atom": -0.191, "structure_is_from": "Alexandria"}, {"formula": "UFeAl2", "space_group": "Cmcm", "share_of_atoms": 0.333, "formation_energy_eV_per_atom": -0.275, "structure_is_from": "Alexandria"}, {"formula": "U", "share_of_atoms": 0.083}], "energy_above_that_mixture_meV_per_atom": 96}, "measured": ["Measured on UAlFe (P-62m): formation enthalpy -74.1 kJ/mol (high-temperature calorimetry).", "Measured on UAlFe (P-62m): formation enthalpy -74.1 kJ/mol, or -0.256 eV/atom (high-temperature calorimetry)."], "structure": {"cell": {"a": 4.174, "b": 11.732, "c": 6.377}, "sites": [["U", "2a", 0, 0, 0], ["U", "4d", 0, 0.2142, 0.3818], ["Fe", "2a", 0, 0, 0.6681], ["Fe", "4e", 0.5, 0.1688, 0.1092], ["Al", "2b", 0.5, 0, 0.3691], ["Al", "4e", 0.5, 0.1198, 0.7144]], "relaxed_in": "r²SCAN", "before_relaxation": {"source": "a calculated one from the Open Quantum Materials Database", "left_out_as_compressed": true, "compared_with": "the relaxed cell, which is over 3% larger"}}, "notes_on_the_results": {"notes": ["The crystal's relaxation moved far from the starting structure.", "The crystal's relaxation began in space group P-62m with 9 atoms in the primitive cell, and didn't keep that symmetry.", "The formation energy is relative to α-U, ferromagnetic bcc Fe and fcc Al.", "The crystal lies 117 meV per atom above another structure of this formula, one from Alexandria in space group C2/m. That structure has a formation energy of −0.225 eV per atom and 17.6 Å³ per atom, and is listed with 6 atoms in its primitive cell. On its own mesh of k-points, that structure's gap is zero in r²SCAN.", "The magnetic order is undecided, since the runs disagree on how the lowest states rank.", "Against the structure on which the magnetic orders were first compared, the lowest one's relaxation strains the crystal by up to 3.2% and shifts atoms by up to 0.41 Å."]}, "run_times": {"relaxation_and_ground_state": ["r²SCAN single point, 18 runs (9 atoms): from 45 s (360 k-points, light settings) to 8.2 min (360 k-points, spin-polarised, light settings) on 4 vCPUs (AMD EPYC), summing to 48 min.", "r²SCAN single point, 9 runs (spin-polarised): from 35 s (18 atoms, 180 k-points, light settings) to 5.0 min (9 atoms, 360 k-points, light settings) on 16 vCPUs (AMD EPYC), summing to 21 min.", "r²SCAN relaxation, 3 runs (9 atoms, spin-polarised): from 2.3 min (360 k-points, 8 steps) to 22 min (324 k-points, 14 steps) on 16 vCPUs (AMD EPYC), summing to 29 min.", "r²SCAN single point with band energies (9 atoms, 576 k-points, bands at 246 k-points, spin-polarised): 2.5 min on 16 vCPUs (AMD EPYC).", "r²SCAN single point with density of states (9 atoms, 175 k-points, 1,400-point k-mesh for the density of states, spin-polarised): 65 s on 16 vCPUs (AMD EPYC).", "r²SCAN+SOC single point with density of states (9 atoms, 175 k-points, 1,400-point k-mesh for the density of states): 11 min on 16 vCPUs (AMD EPYC).", "Together these used 21 vCPU-hours."]}}